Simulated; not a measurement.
{"molecule": "Hf(vinyl)(OMe)3", "what": "The cross section and rate for the ionisation of trimethoxo(vinyl)hafnium by electrons, with its polarisability, in the gas", "formula": "C5H12HfO3", "ligands": {"vinyl": "vinyl", "OMe": "methoxo"}, "about": "Each species is calculated as one molecule in vacuum, in its lowest form found. Molecules are chosen to fill series, and some have never been made.", "series": ["The ions of M(vinyl)(OMe)3, in the gas", "The ions of Hf(OMe)3X, in the gas", "The ions of Hf(vinyl)X3, in the gas", "The ions of Hf(vinyl)₄₋ₙ(OMe)ₙ, in the gas"], "method": {"structure": "The lowest form found of the neutral, a singlet, from starts that the learned potential OrbMol-v2 proposed. It was relaxed in ωB97X-D3(BJ), in PySCF.", "cross_section": "The binary-encounter-Bethe (BEB) model of Kim and Rudd (Phys. Rev. A 50, 3954), a formula with no fitted constant, on the binding and kinetic energies of Hartree–Fock orbitals from PySCF 2.15.1. Those are in def2-TZVP. The level with the largest share (99%) of the orbital that ωB97X-D3(BJ)'s ion lacks is moved to ωB97M-V's vertical ionisation energy, as is any that lies above that, and the others keep Hartree–Fock's energies, which are often too deep. The rates depend strongly on those levels, so they're rougher than the peak. It's the total over all the ions that a collision gives, but leaves out excitation followed by autoionisation. Orbitals of like energies are listed together. Atoms beyond Ne have that basis uncontracted, and SBKJC core potentials, after Huo and Kim (Chem. Phys. Lett. 319, 576). Ionisation from those cores is left out.", "on_G₀W₀'s_levels": "The same sum, on ωB97X-D3(BJ)'s orbitals in that basis, with their binding energies from PySCF's G₀W₀ (density-fitted, by analytic continuation), and with no level moved. Each estimates a band of the photoelectron spectrum, without spin–orbit coupling, though beyond about 20 eV a real band often breaks up into satellites. Levels that DFT puts deeper than 40 eV only keep DFT's energies, and are marked so. A level's make-up is Löwdin's, in the free atoms' orbitals.", "dipole_and_polarisability": "ωB97M-V without its VV10 term, in PySCF, with all electrons in x2c-TZVPPall and diffuse functions. The polarisability is the electronic part alone, from the dipole in small static fields."}, "checks_against_measurements": ["On 1 measured peak cross section of a transition metal's compound, BEB on Hartree–Fock's levels is off by 0.30 Å² (2.0%), but that is too few to judge. BEB on G₀W₀'s levels is off by 9.7%.", "The rates, and the cross sections away from the peak, aren't checked.", "On 23 measured first photoelectron bands of transition metals' compounds (mostly closed shells), G₀W₀ is off by a mean of 0.25 eV (2.6%) and at most 0.7 eV, which passes the limit of 5% that was set beforehand. Their deeper levels aren't checked.", "On 16 measured polarisabilities (of hydrides, halides, three metallocenes and OsO4), ωB97M-V is off by a mean of 0.31 Å³ (3.6%), which passes the limit of 6% that was set beforehand, as do its trends. It had no case like this one, so this counts as unchecked."], "vertical_ionisation_energy_eV": {"ωB97M-V": 9.31, "PBE0-D3(BJ)": 8.98, "r²SCAN-D4": 8.6, "B2GP-PLYP-D3(BJ)": 9.2}, "Hartree–Fock_orbitals_[binding_eV,kinetic_eV,electrons]": [[9.6, 26.0, 2], [10.5, 33.5, 2, "moved to the ionisation energy"], [11.6, 54.0, 2], [12.0, 49.6, 6], [12.4, 46.6, 4], [14.4, 32.6, 2], [16.2, 27.9, 2], [16.5, 42.6, 4], [16.7, 35.4, 8], [17.0, 43.1, 4], [17.2, 49.2, 2], [20.2, 33.2, 2], [24.6, 43.8, 6], [27.1, 40.3, 2], [35.4, 70.9, 6], [45.0, 43.4, 6], [81.3, 33.1, 2], [306.0, 436.0, 10], [558.7, 794.4, 6]], "BEB_cross_section_Å²": {"10 eV": 0.162, "12 eV": 0.839, "15 eV": 2.85, "20 eV": 7.03, "30 eV": 13.9, "50 eV": 19.8, "70 eV": 21.5, "100 eV": 21.4, "200 eV": 17.5, "500 eV": 10.5, "1000 eV": 6.42}, "its_peak": {"eV": 80, "Å²": 21.7}, "BEB_rate_coefficient_for_Maxwellian_electrons_m³_per_s": {"kT = 2 eV": {"value": 5e-16, "with_the_methods'_highest_and_lowest_ionisation_energies": [5e-16, 6.1e-16]}, "kT = 3 eV": {"value": 4e-15, "with_the_methods'_highest_and_lowest_ionisation_energies": [4e-15, 4.5e-15]}, "kT = 5 eV": {"value": 2.6e-14, "with_the_methods'_highest_and_lowest_ionisation_energies": [2.6e-14, 2.8e-14]}, "kT = 10 eV": {"value": 1.4e-13, "with_the_methods'_highest_and_lowest_ionisation_energies": [1.4e-13, 1.4e-13]}}, "on_G₀W₀'s_levels": {"G₀W₀_levels_[binding_eV,kinetic_eV,electrons,make-up]": [[9.5, 31.5, 2, "86% C 2p"], [9.5, 35.3, 2, "56% C 2p"], [10.2, 57.8, 2, "76% O 2p"], [10.7, 51.1, 6, "63% O 2p"], [11.2, 48.5, 4, "56% O 2p"], [13.2, 33.2, 2, "64% C 2p, 28% H 1s"], [14.9, 28.3, 2, "65% C 2p, 27% H 1s"], [15.2, 40.1, 4, "42% C 2p, 32% O 2p"], [15.4, 33.8, 8, "47% C 2p, 25% O 2p"], [15.6, 47.5, 6, "47% O 2p, 28% C 2p"], [18.0, 34.1, 2, "32% H 1s, 32% C 2s"], [21.9, 45.8, 6, "36% C 2s, 31% H 1s"], [23.2, 41.0, 2, "65% C 2s"], [30.1, 71.2, 6, "63% O 2s"], [40.7, 43.1, 6, "95% Hf 5p", "DFT's"], [72.8, 33.5, 2, "97% Hf 5s", "DFT's"], [280.0, 435.6, 10, "99% C 1s", "DFT's"], [522.5, 793.8, 6, "100% O 1s", "DFT's"]], "BEB_cross_section_Å²": {"10 eV": 0.138, "12 eV": 1.34, "15 eV": 3.77, "20 eV": 9.1, "30 eV": 16.7, "50 eV": 23.2, "70 eV": 24.8, "100 eV": 24.4, "200 eV": 19.7, "500 eV": 11.7, "1000 eV": 7.16}, "its_peak": {"eV": 78, "Å²": 24.9}, "BEB_rate_coefficient_for_Maxwellian_electrons_m³_per_s": {"kT = 2 eV": 6.7e-16, "kT = 3 eV": 5.3e-15, "kT = 5 eV": 3.3e-14, "kT = 10 eV": 1.7e-13}, "agreement": "Its first level, at 9.49 eV, is 2% above ωB97M-V's vertical ionisation energy without its spin–orbit shift. Its peak is 15% above that on Hartree–Fock's levels, and its rate at kT = 3 eV is 33% above theirs."}, "in_ωB97M-V": {"dipole_moment_D": 1.92, "mean_polarisability_Å³": 18.0}, "atoms_in_ωB97X-D3(BJ)_Å": "Hf 0.000 0.000 0.000; C -2.251 -1.227 1.786; C -1.223 -0.361 1.835; H -2.892 -1.452 2.651; H -2.512 -1.768 0.864; H -1.056 0.120 2.812; C -1.293 -1.901 -2.394; O -0.791 -1.123 -1.351; H -1.629 -1.266 -3.232; H -0.524 -2.597 -2.773; H -2.156 -2.498 -2.048; C 3.146 -0.851 0.620; O 1.810 -0.500 0.426; H 3.803 0.031 0.520; H 3.466 -1.606 -0.120; H 3.291 -1.276 1.628; C -0.195 3.214 -0.800; O -0.141 1.877 -0.407; H 0.809 3.674 -0.768; H -0.585 3.307 -1.829; H -0.858 3.787 -0.128", "run_times": ["ωB97X-D3(BJ) relaxations of a neutral species, with its vibrations, and its single points in four functionals and with spin–orbit coupling, and its ions at that structure, its Hartree–Fock orbitals and its dipole in small fields, in PySCF (21 atoms): 818 s on 16 vCPUs (Intel Xeon).", "ωB97X-D3(BJ) single points of a neutral and its cation, with the neutral's Hartree–Fock orbitals and G0W0 levels, in PySCF (21 atoms): 206 s on 16 vCPUs (AMD EPYC)."]}